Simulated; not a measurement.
{"reaction": "[LaCl(H₂O)₇]²⁺ + Cl⁻ ⇌ [LaCl₂(H₂O)₇]⁺", "what": "Binding of Cl⁻, to give La(III) with 2 × chloride, at a net charge of +1", "ligand": {"name": "chloride", "as_a_neutral_molecule": "HCl", "SMILES_without_its_movable_protons,_and_with_its_donors_numbered": "[Cl-:1]"}, "about": "An equilibrium in water at 25 °C and infinite dilution, of the sort that decides what wet etches, cleans and polishes dissolve and keep in solution. A complex here has one central atom, and is given in its lowest form found, with whatever number of bound waters that has. Ions and ligands are crossed to fill series, so many of these species would really precipitate, polymerise or react further, or form too slowly to be seen, and none of that is considered.", "series": ["Binding of Cl⁻, to give M(III) with 2 × chloride, at a net charge of +1", "Binding of L, with a charge of −1, to give La(III) with 2 × L, at a net charge of +1", "Binding of Cl⁻, to give La(III) with n × chloride, at a net charge of +3 − n"], "method": {"solvent": "There are two models of the water, both inside a continuum. The fuller one gives each solute 12 explicit outer waters, beyond any that are bound to its centre. The other has no outer waters. The continuum has no hydrogen bonds, and hydrates small or highly charged ions too weakly, so without outer waters a reaction that neutralises charge is often too favourable by many powers of ten.", "structures": "The learned potential OrbMol-v2, with a cheap continuum and corrections from DFT, searched the number of bound waters, the donors, the protons' places, the shape and the conformation. The lowest forms were then relaxed in B3LYP-D4 by PySCF, in C-PCM water with SMD's radii, with def2-SVP on H to F, def2-TZVP on heavier atoms (less the main groups' f functions), and diffuse functions on N, chalcogens and halogens. They were ranked by their free energy in ωB97M-V, the main method, less 8 kJ/mol for each bound water, which is our estimate of its gain from outer waters. The lowest was given outer waters, as were any close second and any likely form with one or two more bound waters, which may last only among outer ones. The lowest of those was then taken, by that method and the potential's vibrations, or by DFT's own where those were in doubt. It's used in every method. The model with no outer waters uses the form from which that cluster was begun, which needn't be its own lowest. Except under its clusters, a species is described below as it is with no outer waters.", "outer_waters": "The learned potential searched about 250 arrangements of the outer waters on that form, and B3LYP-D4 relaxed the whole of the likeliest cluster in which the solute keeps its protons and ligands. Its vibrations are from one-sided differences of DFT's forces, less the potential's estimate of their anharmonic error. A solute X has the chemical potential of X(H₂O)₁₂, less that of (H₂O)₁₂ at a twelfth of the liquid's concentration. One minimum so stands for the liquid's many arrangements. Bound waters may come off as it relaxes, which leaves more than 12 outer ones, and those further ones are subtracted at water's own chemical potential. The solute's conformation isn't searched again among the waters, so it may keep an inner hydrogen bond that they would really open. A free ligand, or an ion with only water's ligands, usually has the mean of two or three independent searches. Any CCSD(T) value with outer waters is ωB97M-V's, plus what CCSD(T) changes in the reaction without them, in which each proton is for this counted as H₃O⁺ less H₂O. There is none if a species has another form among the waters.", "free_energies": "All methods share the terms for nuclear motion: a rigid rotor with B3LYP-D4's unscaled harmonic vibrations, from differences of its forces, with Grimme's free-rotor entropy for modes under about 100 cm⁻¹. Small imaginary wavenumbers, which waters' nearly free turns often give, count as real. The terms include the spin's multiplicity and the symmetry number, which for a complex and its clusters is that of its donors on the nearest ideal polyhedron, halved if it's chiral and its ligand isn't. A linear complex has the whole molecule's, if that is larger. Other forms, conformers and orbital degeneracy aren't counted. Solutes are at 1 mol/L, and water is the pure liquid.", "stand_ins": "So it searched again, with a closed-shell element standing in for the centre, for the forms and outer waters of [LaCl(H₂O)₇]²⁺, and for the forms and outer waters of [LaCl₂(H₂O)₇]⁺. DFT relaxed both results with the real element, and the second was taken if it was clearly lower or a new form.", "energies": "Final energies are single points by PySCF, in the def2-TZVPD basis with density fitting, in SMD's continuum of water at 25 °C, with SMD18's radii for Br and I and at least 2 Å for each metal. Elements past Kr have def2's scalar-relativistic core potentials, and there is no other relativity, no spin–orbit coupling and no counterpoise correction. The second continuum is C-PCM, with 1.2 times the van der Waals radii (1.32 Å for H, and at least 2.4 Å for metals) and no surface tensions. The values in a vacuum are on the same structures. There most ions with two or more negative charges don't bind their last electrons, which only the basis holds in.", "water": "With outer waters, a water molecule's chemical potential is the step from (H₂O)₁₂ to (H₂O)₁₃, by the means of about 16 searches of each. Without them, it's that of one molecule in the continuum, at 55.34 mol/L.", "properties": "Charges, spins and Wiberg's bond orders are of ωB97M-V's orbitals in SMD, in intrinsic atomic orbitals that are built on the free atoms' Hartree–Fock orbitals. The frontier levels are that calculation's too, where the lowest empty one is often a diffuse state, and the dipole is about the centre of mass.", "tests": "Of 464 species that were searched again with twice the starts, 13 came out over 14 kJ/mol lower with outer waters, which is 2.5 powers of ten in a constant, and 13 as much higher. The largest fall was 25 kJ/mol. Of 925 searches of outer waters on ions that had several, 1 ended over 25 kJ/mol above their middle one, or the lower of two. Such a stray is left out, but wouldn't be noticed in a complex with a ligand, which nearly always has only one. In 189 reactions with no outer waters, ωB97M-V/def2-QZVPPD was 2.9 kJ/mol from the main method on average (4.2% of their free energies' mean size). In 189 reactions with no outer waters, ωB97M-V by Psi4 was 0.9 kJ/mol from the main method on average (1.3% of their free energies' mean size).", "runs": "The runs below include those on rival forms, whose warnings needn't apply to the forms that are used."}, "doubts": ["Some of these results are doubtful; see the notes after them."], "results": [{"model": "with 12 outer waters", "equation": "[LaCl(H₂O)₇]²⁺ + Cl⁻ ⇌ [LaCl₂(H₂O)₇]⁺", "known_error": "Against 553 binding constants that were measured, or follow from measured constants, ωB97M-V's values with 12 outer waters were 2.5 powers of ten off on average (50% of their mean size), with a mean error of +1.8. The other methods' average misses were: PBE0-D3(BJ) 3.3, r²SCAN-D4 2.9, CCSD(T) 2.5 (on 131). Between like-charged cases that differ only in the ion or the ligand, the 2741 changes were off by 67% of their measured mean size, and 92% of the 1754 of a power of ten or more had the right sign. Within one oxidation state, the 2708 changes were off by 67% of their measured mean size, and 92% of the 1736 of a power of ten or more had the right sign. The check of ωB97M-V, whose marks were 2 powers of ten, 50% and 85%, was missed. For the 270 with a ligand that we class, like this one, as binding by one donor, the mean error was +0.3, with a standard deviation of 1.9. For the 137 with this case's charges, the mean error was +1.3, with a standard deviation of 2.0. For the 10 with this ion, the mean error was +0.7, with a standard deviation of 3.6. For the 39 with this ligand, the mean error was −1.0, with a standard deviation of 2.0.", "scatter": "Independent searches of one solute's outer waters scatter by about 6 kJ/mol, which here is a standard deviation of about 1.5 in the value.", "log₁₀ K of binding": {"ωB97M-V": -4.0, "PBE0-D3(BJ)": -4.8, "r²SCAN-D4": -3.9}, "agreement": "The 3 methods agree in sign, and span 0.9, or 22% of ωB97M-V's value. They share the structures and the model of the water, whose errors aren't in that spread."}, {"model": "with no outer waters", "equation": "[LaCl(H₂O)₇]²⁺ + Cl⁻ ⇌ [LaCl₂(H₂O)₇]⁺", "known_error": "Against 553 binding constants that were measured, or follow from measured constants, ωB97M-V's values with no outer waters were 9.3 powers of ten off on average (185% of their mean size), with a mean error of +9.3. The other methods' average misses were: PBE0-D3(BJ) 10.0, r²SCAN-D4 10.1, LC-ωPBE-D3(BJ) 10.4, CCSD(T) 9.1 (on 188). Between like-charged cases that differ only in the ion or the ligand, the 2741 changes were off by 121% of their measured mean size, and 93% of the 1754 of a power of ten or more had the right sign. Within one oxidation state, the 2708 changes were off by 120% of their measured mean size, and 93% of the 1736 of a power of ten or more had the right sign. The check of ωB97M-V, whose marks were 2 powers of ten, 50% and 85%, was missed. For the 270 with a ligand that we class, like this one, as binding by one donor, the mean error was +6.9, with a standard deviation of 5.1. For the 137 with this case's charges, the mean error was +7.7, with a standard deviation of 4.2. For the 10 with this ion, the mean error was +6.9, with a standard deviation of 5.5. For the 39 with this ligand, the mean error was +8.3, with a standard deviation of 4.2.", "log₁₀ K of binding": {"ωB97M-V": 4.1, "PBE0-D3(BJ)": 4.2, "r²SCAN-D4": 5.1, "LC-ωPBE-D3(BJ)": 3.5}, "agreement": "The 4 methods agree in sign, and span 1.6, or 39% of ωB97M-V's value. They share the structures and the model of the water, whose errors aren't in that spread.", "in_another_continuum": {"ωB97M-V in C-PCM": 7.5}}], "free_energy's_parts_kJ_per_mol": {"ωB97M-V energy in a vacuum": -951.3, "ωB97M-V SMD solvation": 891.8, "B3LYP-D4 nuclear motion, with spin and symmetry": 35.9, "total with no outer waters": -23.5, "ωB97M-V change to the model with outer waters": 46.2, "total with 12 outer waters": 22.7}, "species": [{"species": "[LaCl(H₂O)₇]²⁺", "spin": "singlet", "coordination_number": 8, "shape": "square antiprismatic", "bonds_to_the_centre": [{"donor": "Cl", "B3LYP-D4_lengths_Å": [2.883], "ωB97M-V_bond_orders": [0.58]}, {"donor": "H₂O", "B3LYP-D4_lengths_Å": [2.615, 2.628, 2.629, 2.635, 2.64, 2.65, 2.651], "ωB97M-V_bond_orders": [0.27, 0.26, 0.26, 0.26, 0.25, 0.24, 0.24]}], "ωB97M-V_charges_e": {"La": 1.66, "Cl": -0.65, "H₂O, on average": 0.14}, "most_positive_proton": {"on": "O", "ωB97M-V_charge_e": 0.429, "B3LYP-D4_bond_length_Å": 0.97}, "ωB97M-V_levels_eV": {"highest filled": -10.052, "lowest empty": 0.235}, "ωB97M-V_dipole_D": 18.73, "ωB97M-V_SMD_solvation_energy_kJ_per_mol": -1005.8, "B3LYP-D4_zero_point_energy_kJ_per_mol": 432.7, "symmetry_number": 1, "searched": {"relaxations by the learned potential": 528, "constitutions ranked by DFT": 22, "forms that DFT began to relax": 13}, "other_forms": [{"form": "[LaCl(H₂O)₈]²⁺", "spin": "singlet", "shape": "tricapped trigonal prismatic", "donors": {"Cl": 1, "H₂O": 8}, "free_energy_above_it_with_no_outer_waters_kJ_per_mol": {"ωB97M-V": 1.7, "PBE0-D3(BJ)": 3.8, "r²SCAN-D4": -0.5, "LC-ωPBE-D3(BJ)": 6.6}}, {"form": "[LaCl(H₂O)₆]²⁺", "spin": "singlet", "shape": "capped octahedral", "donors": {"Cl": 1, "H₂O": 6}, "free_energy_above_it_with_no_outer_waters_kJ_per_mol": {"ωB97M-V": 8.4, "PBE0-D3(BJ)": 4.6, "r²SCAN-D4": 9.9, "LC-ωPBE-D3(BJ)": 3.8}}], "its_clusters_with_outer_waters": [{"hydrogen_bonds_given_to_the_outer_waters": 14, "hydrogen_bonds_taken_from_them": 6, "ωB97M-V_charge_on_them_e": 0.56, "B3LYP-D4_bonds_to_the_centre_Å": {"Cl": [3.0], "H₂O": [2.553, 2.63, 2.633, 2.656, 2.667, 2.675, 2.678]}, "ωB97M-V_chemical_potential_less_that_with_no_outer_waters_kJ_per_mol": -9.8}]}, {"species": "Cl⁻", "spin": "singlet", "ωB97M-V_most_negative_donor's_charge_e": -1.0, "ωB97M-V_levels_eV": {"highest filled": -8.9, "lowest empty": 2.17}, "ωB97M-V_dipole_D": 0.0, "ωB97M-V_SMD_solvation_energy_kJ_per_mol": -269.7, "B3LYP-D4_zero_point_energy_kJ_per_mol": 0.0, "symmetry_number": 1, "its_clusters_with_outer_waters": [{"hydrogen_bonds_given_to_the_outer_waters": 0, "hydrogen_bonds_taken_from_them": 4, "ωB97M-V_charge_on_them_e": -0.25, "ωB97M-V_chemical_potential_less_that_with_no_outer_waters_kJ_per_mol": -32.2}, {"hydrogen_bonds_given_to_the_outer_waters": 0, "hydrogen_bonds_taken_from_them": 4, "ωB97M-V_charge_on_them_e": -0.27, "ωB97M-V_chemical_potential_less_that_with_no_outer_waters_kJ_per_mol": -30.5}, {"hydrogen_bonds_given_to_the_outer_waters": 0, "hydrogen_bonds_taken_from_them": 4, "ωB97M-V_charge_on_them_e": -0.26, "ωB97M-V_chemical_potential_less_that_with_no_outer_waters_kJ_per_mol": -31.9}]}, {"species": "[LaCl₂(H₂O)₇]⁺", "spin": "singlet", "coordination_number": 9, "shape": "capped square antiprismatic", "bonds_to_the_centre": [{"donor": "Cl", "B3LYP-D4_lengths_Å": [2.951, 3.066], "ωB97M-V_bond_orders": [0.48, 0.39]}, {"donor": "H₂O", "B3LYP-D4_lengths_Å": [2.639, 2.644, 2.646, 2.654, 2.658, 2.66, 2.678], "ωB97M-V_bond_orders": [0.25, 0.25, 0.25, 0.25, 0.24, 0.23, 0.23]}], "ωB97M-V_charges_e": {"La": 1.52, "Cl, on average": -0.68, "H₂O, on average": 0.12}, "most_positive_proton": {"on": "O", "ωB97M-V_charge_e": 0.426, "B3LYP-D4_bond_length_Å": 0.971}, "ωB97M-V_levels_eV": {"highest filled": -10.064, "lowest empty": 0.326}, "ωB97M-V_dipole_D": 5.72, "ωB97M-V_SMD_solvation_energy_kJ_per_mol": -383.6, "B3LYP-D4_zero_point_energy_kJ_per_mol": 439.2, "symmetry_number": 1, "searched": {"relaxations by the learned potential": 528, "constitutions ranked by DFT": 33, "forms that DFT began to relax": 15}, "other_forms": [{"form": "[LaCl₂(H₂O)₆]⁺", "spin": "singlet", "shape": "dodecahedral", "donors": {"Cl": 2, "H₂O": 6}, "free_energy_above_it_with_no_outer_waters_kJ_per_mol": {"ωB97M-V": -0.7, "PBE0-D3(BJ)": -2.7, "r²SCAN-D4": 1.1, "LC-ωPBE-D3(BJ)": -5.6}}, {"form": "[LaCl₂(H₂O)₅]⁺", "spin": "singlet", "shape": "capped trigonal prismatic", "donors": {"Cl": 2, "H₂O": 5}, "free_energy_above_it_with_no_outer_waters_kJ_per_mol": {"ωB97M-V": 5.9, "PBE0-D3(BJ)": 0.0, "r²SCAN-D4": 8.4, "LC-ωPBE-D3(BJ)": -3.1}}], "B3LYP-D4_harmonic_wavenumbers_cm⁻¹": "30 38 46 53 62 71 74 76 84 88 94 101 103 106 115 118 127 166 170 176 181 185 192 199 205 208 219 232 236 243 257 305 330 337 342 351 358 365 380 434 440 451 452 476 506 1544 1551 1557 1560 1560 1564 1568 3708 3708 3713 3713 3715 3718 3752 3812 3812 3813 3814 3814 3816 3830", "B3LYP-D4_atoms_Å": "La 0.000 0.000 0.000; Cl -2.968 0.748 -0.183; Cl 2.285 1.636 0.901; O -0.447 2.385 -1.073; O -1.111 -0.819 -2.257; O -0.889 1.277 2.155; O -1.587 -1.868 0.990; O 1.188 -2.268 -0.639; O 1.208 -1.081 2.110; O 1.768 0.388 -1.974; H 0.059 3.137 -0.725; H -1.383 2.587 -0.897; H -1.007 -1.763 -2.460; H -2.070 -0.677 -2.163; H -1.764 1.642 1.934; H -0.355 2.032 2.450; H -1.389 -2.163 1.894; H -2.480 -1.484 1.032; H 1.835 -2.141 -1.352; H 1.700 -2.610 0.112; H 1.879 -0.423 2.368; H 0.654 -1.205 2.897; H 1.397 0.830 -2.754; H 2.413 1.017 -1.605", "forms_compared_with_outer_waters": {"about": "Each is from its own search, and as DFT left it. Their free energies are by ωB97M-V and the learned potential's vibrations, and are unsure by about 10 kJ/mol. ", "forms": [{"form": "[LaCl₂(H₂O)₇]⁺", "spin": "singlet", "shape": "tricapped trigonal prismatic", "donors": {"Cl": 2, "H₂O": 7}, "free_energy_kJ_per_mol": 0}, {"form": "[LaCl₂(H₂O)₆]⁺", "spin": "singlet", "shape": "dodecahedral", "donors": {"Cl": 2, "H₂O": 6}, "free_energy_kJ_per_mol": 12}]}, "its_clusters_with_outer_waters": [{"hydrogen_bonds_given_to_the_outer_waters": 11, "hydrogen_bonds_taken_from_them": 8, "ωB97M-V_charge_on_them_e": 0.28, "B3LYP-D4_bonds_to_the_centre_Å": {"Cl": [3.131, 3.15], "H₂O": [2.612, 2.622, 2.63, 2.639, 2.707, 2.714, 2.733]}, "ωB97M-V_chemical_potential_less_that_with_no_outer_waters_kJ_per_mol": 4.8}], "the_first_cluster's_B3LYP-D4_atoms_Å": "La 0.000 0.000 0.000; Cl -3.049 0.690 -0.170; Cl 2.768 1.440 0.428; O -0.245 2.095 -1.697; O -1.032 -1.548 -1.871; O -0.812 2.203 1.399; O -1.434 -1.671 1.406; O 1.406 -2.215 0.183; O 1.030 -0.223 2.401; O 1.773 -0.294 -2.034; H 0.035 2.914 -1.238; H -1.130 2.275 -2.091; H -0.333 -2.163 -2.188; H -1.753 -2.119 -1.511; H -1.706 2.269 1.016; H -0.299 2.954 1.012; H -0.899 -2.437 1.723; H -1.923 -1.334 2.209; H 1.445 -2.687 -0.674; H 1.045 -2.867 0.826; H 1.806 0.364 2.396; H 0.544 -0.040 3.243; H 1.509 0.220 -2.844; H 2.567 0.149 -1.684; O 1.290 -2.906 -2.519; H 1.661 -3.445 -3.232; H 1.709 -2.017 -2.578; O -4.125 1.349 2.747; H -3.693 2.174 3.019; H -3.856 1.228 1.810; O -1.646 -0.090 -4.189; H -2.123 0.698 -3.855; H -1.493 -0.633 -3.383; O 0.868 3.904 0.090; H 1.669 3.347 0.222; H 1.140 4.824 0.229; O 0.072 -3.905 1.873; H 0.321 -4.328 2.708; H -0.459 -4.566 1.357; O -2.736 2.169 -2.863; H -3.131 1.791 -2.046; H -3.268 2.947 -3.088; O -1.549 -5.404 0.293; H -1.104 -5.783 -0.480; H -2.069 -4.641 -0.056; O -2.662 -0.842 3.637; H -3.200 -0.050 3.405; H -1.886 -0.485 4.124; O 0.832 1.180 -4.098; H 0.551 1.774 -3.370; H 0.001 0.681 -4.285; O -2.810 -3.063 -0.456; H -2.488 -2.510 0.303; H -3.770 -2.939 -0.497; O -0.972 2.836 4.088; H -0.967 2.653 3.118; H -1.890 3.066 4.299; O -0.364 0.283 4.686; H -0.574 1.251 4.614; H 0.046 0.151 5.554"}], "notes_on_the_results": {"doubts": ["[LaCl₂(H₂O)₇]⁺: Other clusters with outer waters were dropped as DFT relaxed them (in 1 attempt, a ligand came off the centre), so any that lasted may be untypical."]}, "run_times": ["a search by a learned potential (OrbMol-v2, with a cheap continuum), with single points by B3LYP-D4 in C-PCM water in PySCF, 3 runs (3 to 29 atoms): 18 to 530 s each on 8 vCPUs (AMD EPYC).", "relaxation of the likeliest forms by B3LYP-D4 in C-PCM water, in PySCF, 6 runs (20 to 29 atoms): 177 to 1,150 s each on 8 vCPUs (AMD EPYC).", "a search by a learned potential (OrbMol-v2, with a cheap continuum), with single points and forces by B3LYP-D4 in C-PCM water in PySCF, 2 runs (27 to 29 atoms): 474 to 661 s each on 8 vCPUs (AMD EPYC).", "a search by a learned potential (OrbMol-v2, with a cheap continuum and a closed-shell stand-in for the centre), with single points by B3LYP-D4 in C-PCM water in PySCF, 2 runs (24 to 29 atoms): 392 to 426 s each on 8 vCPUs (AMD EPYC).", "a search by a learned potential (OrbMol-v2, with a cheap continuum and a closed-shell stand-in for the centre), with single points and forces by B3LYP-D4 in C-PCM water in PySCF, 2 runs (26 to 27 atoms): 453 to 743 s each on 8 vCPUs (AMD EPYC).", "relaxation of the likeliest forms by B3LYP-D4 in C-PCM water, in PySCF (3 atoms): 17 s on 4 vCPUs (AMD EPYC).", "vibrations by B3LYP-D4 in C-PCM water, in PySCF (3 atoms): 5 s on 4 vCPUs (AMD EPYC).", "def2-TZVPD single points in PySCF, in four functionals in SMD water, and in ωB97M-V also in C-PCM and a vacuum, 12 runs (1 to 26 atoms): 9 to 1,231 s each on 4 vCPUs (AMD EPYC, Intel Xeon).", "vibrations by B3LYP-D4 in C-PCM water, in PySCF, 6 runs (18 to 26 atoms): 319 to 891 s each on 16 vCPUs (AMD EPYC, Intel Xeon).", "a search of outer waters by a learned potential (OrbMol-v2, with a cheap continuum), 7 runs (37 to 62 atoms): 419 to 1,000 s each on 32 vCPUs (AMD EPYC, Intel Xeon).", "relaxation with outer waters by B3LYP-D4 in C-PCM water, in PySCF, 9 runs (37 to 62 atoms): 310 to 3,069 s each on 16 vCPUs (AMD EPYC, Intel Xeon).", "a search of outer waters by a learned potential (OrbMol-v2, with a cheap continuum), with a closed-shell stand-in for the centre, 4 runs (57 to 62 atoms): 1,046 to 2,432 s each on 32 vCPUs (AMD EPYC, Intel Xeon).", "def2-TZVPD single points in PySCF, in three functionals in SMD water, 3 runs (57 to 60 atoms): 823 to 1,937 s each on 32 vCPUs (AMD EPYC).", "vibrations with outer waters by B3LYP-D4 in C-PCM water, in PySCF, 9 runs (37 to 60 atoms): 642 to 2,762 s each on 32 vCPUs (AMD EPYC, Intel Xeon).", "single point by B3LYP-D4 in C-PCM water, in PySCF (1 atoms): 11 s on 4 vCPUs (AMD EPYC).", "def2-TZVPD single points in PySCF, in three functionals in SMD water, 3 runs (37 atoms): 535 to 639 s each on 8 vCPUs (AMD EPYC, Intel Xeon).", "relaxation with outer waters by B3LYP-D4 in C-PCM water, in PySCF, 2 runs (60 atoms): 907 to 1,378 s each on 32 vCPUs (AMD EPYC, Intel Xeon)."]}